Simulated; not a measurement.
{"formula": "HgCdTe2", "space_group": "Cm", "property": "phonon spectrum", "method": {"name": "harmonic phonons by finite displacements in r²SCAN+rVV10", "program": "The DFT code for the forces and phonopy 4.13 for the interpolation, with our own scripts for the force constants and sums", "known_error": "In our tests of r²SCAN on insulators without moments, the highest optical frequency at Γ, without any longitudinal shift, was typically 1.3% from the measured one (91 crystals) and the entropy at 298 K 1.2% (62), with nine in ten within about 6 and 4%, but one soft polar mode was 30% too low."}, "notes": ["The force constants are from frozen waves at 6 distinct wavevectors, on a superlattice that is at least 9 Å across.", "The LO–TO splitting is from Born charges and ε∞ found by perturbation theory with r²SCAN.", "The optical frequencies at Γ are without the shift of the longitudinal modes.", "The sums over the modes are given whether or not the crystal survives to each temperature, and leave out anharmonicity and thermal expansion.", "An instability between the calculated wavevectors could be missed, as could a weak one to a uniform strain.", "The Debye temperature is that of a Debye spectrum with the same mean frequency, and can lie far from the usual one, which rests on the sound waves.", "The dispersion's lines are in the reciprocal axes of the conventional cell, and run from Γ up to the wave that doubles the primitive cell. A point with * is interpolated, which is least sure for the lowest branches, and can make a real mode imaginary. At ζ = 0 the longitudinal modes have their shift for that direction. On a superlattice under 10 Å across, a low mode with * can be off by half or more, as one was in our test of HfVGe. Here the interpolation may well make the lowest modes too soft.", "Wavevectors q are in the reciprocal axes of the conventional cell.", "The values leave out spin–orbit coupling.", "The remaining notes are on the crystal's structure and ground state.", "The ground state's two gaps alone don't show whether spin–orbit coupling has inverted the bands.", "With spin–orbit coupling a gap in r²SCAN+rVV10 is usually too narrow, unless the bands are inverted, so it needn't be nearer the real one than the gap without."], "caution": "Some of these results are doubtful; see the notes after them.", "values": {"has_imaginary_modes": false, "highest_frequency_cm-1": 157, "optical_frequencies_at_gamma_cm-1": [17, 18, 23, 24, 26, 28, 88, 93, 100, 117, 118, 122, 126, 128, 135, 140, 142, 145, 146, 147, 148], "highest_longitudinal_frequency_at_gamma_cm-1": 157, "frequencies_at_zone_boundary_cm-1": {"q = (1/2, 1/2, 1/2)": [15, 17, 20, 23, 25, 28, 36, 38, 83, 93, 98, 105, 125, 126, 128, 131, 133, 134, 140, 143, 145, 146, 149, 154], "q = (1, 0, 0)": [16, 17, 19, 20, 23, 24, 31, 35, 66, 67, 84, 98, 117, 121, 121, 124, 131, 134, 142, 143, 145, 147, 154, 156], "q = (0, 0, 1/2)": [18, 20, 22, 24, 28, 30, 33, 38, 64, 67, 86, 91, 118, 122, 123, 125, 134, 137, 142, 143, 145, 145, 153, 157], "q = (1, 0, 1/2)": [19, 20, 20, 26, 28, 31, 31, 40, 58, 72, 84, 94, 118, 119, 123, 126, 133, 137, 142, 144, 145, 146, 153, 156], "q = (1/2, 1/2, 0)": [20, 22, 26, 30, 32, 37, 39, 40, 82, 90, 94, 102, 122, 123, 128, 130, 135, 137, 139, 143, 146, 149, 152, 153]}, "dispersion_cm-1": {"(ζ, 0, 0)": {"ζ = 0": [0, 0, 0, 17, 18, 24, 24, 26, 28, 88, 94, 100, 117, 121, 124, 128, 131, 135, 142, 143, 145, 146, 147, 157], "ζ = 1/4*": [6, 7, 17, 18, 19, 23, 26, 27, 27, 87, 93, 100, 117, 121, 124, 127, 131, 134, 143, 143, 145, 146, 148, 157], "ζ = 1/2*": [12, 12, 17, 19, 22, 26, 28, 29, 38, 83, 90, 99, 117, 121, 122, 126, 131, 134, 142, 143, 145, 146, 151, 156], "ζ = 3/4*": [15, 17, 17, 20, 22, 25, 31, 33, 54, 76, 86, 98, 117, 121, 121, 124, 131, 134, 142, 143, 145, 147, 153, 156], "ζ = 1": [16, 17, 19, 20, 23, 24, 31, 35, 66, 67, 84, 98, 117, 121, 121, 124, 131, 134, 142, 143, 145, 147, 154, 156]}, "(0, ζ, 0)": {"ζ = 0": [0, 0, 0, 17, 18, 23, 25, 26, 28, 88, 93, 100, 117, 121, 126, 128, 129, 135, 140, 142, 145, 147, 148, 156], "ζ = 1/4*": [12, 12, 18, 22, 26, 36, 40, 48, 52, 87, 94, 100, 120, 124, 127, 129, 133, 134, 138, 141, 145, 147, 152, 156], "ζ = 1/2*": [18, 20, 26, 31, 34, 37, 40, 42, 79, 90, 94, 102, 121, 124, 128, 131, 134, 137, 139, 143, 146, 149, 152, 154], "ζ = 3/4*": [17, 19, 28, 29, 32, 36, 42, 43, 72, 73, 87, 96, 121, 121, 127, 129, 133, 135, 139, 140, 149, 150, 152, 154], "ζ = 1": [16, 17, 19, 20, 23, 24, 31, 35, 66, 67, 84, 98, 117, 121, 121, 124, 131, 134, 142, 143, 145, 147, 154, 156]}, "(0, 0, ζ)": {"ζ = 0": [0, 0, 0, 17, 18, 24, 24, 26, 28, 88, 94, 100, 117, 121, 121, 128, 133, 136, 141, 142, 145, 146, 147, 156], "ζ = 1/8*": [6, 7, 17, 17, 21, 24, 25, 28, 28, 87, 93, 99, 118, 121, 122, 127, 133, 136, 141, 144, 145, 146, 147, 156], "ζ = 1/4*": [12, 13, 18, 24, 26, 27, 29, 33, 37, 83, 90, 95, 118, 122, 122, 126, 133, 137, 141, 145, 145, 146, 149, 157], "ζ = 3/8*": [17, 18, 19, 25, 27, 29, 31, 37, 52, 77, 87, 92, 118, 122, 122, 125, 134, 137, 141, 144, 145, 145, 152, 157], "ζ = 1/2": [18, 20, 22, 24, 28, 30, 33, 38, 64, 67, 86, 91, 118, 122, 123, 125, 134, 137, 142, 143, 145, 145, 153, 157]}}, "density_of_states": {"bin_width_cm-1": 10, "percent_of_modes": [1, 7, 13, 10, 4, 1, 1, 2, 5, 6, 1, 1, 15, 12, 14, 8]}, "mean_frequency_cm-1": 92, "mean_frequency_by_element_cm-1": {"Hg": 58, "Cd": 94, "Te": 107}, "debye_temperature_of_the_mean_frequency_K": 176, "widest_gap_cm-1": 12, "branch_groups": [{"branches": 12, "range_cm-1": [0, 105], "kinetic_energy_percent": {"Hg": 41, "Te": 31, "Cd": 28}}, {"branches": 12, "range_cm-1": [117, 157], "kinetic_energy_percent": {"Te": 69, "Cd": 22}}], "zero_point_energy_meV_per_atom": 17.1, "vibrational_free_energy_meV_per_atom": {"50 K": 14, "100 K": 3, "200 K": -33, "298 K": -81, "600 K": -273, "1000 K": -587}, "vibrational_entropy_J_per_K_mol_atoms": {"50 K": 13.9, "100 K": 26.4, "200 K": 42.1, "298 K": 51.7, "600 K": 69.0, "1000 K": 81.7}, "isochoric_heat_capacity_J_per_K_mol_atoms": {"50 K": 14.4, "100 K": 21.0, "200 K": 23.8, "298 K": 24.4, "600 K": 24.8, "1000 K": 24.9}, "isochoric_specific_heat_at_298_K_J_per_g_K": 0.172, "mean_on_site_force_constant_N_per_m": {"Hg": 62, "Cd": 76, "Te": 103}, "rms_displacement_along_one_axis_at_298_K_Å": null, "rms_displacement_along_one_axis_at_0_K_Å": null, "rms_displacement_by_axis_at_298_K_Å": null}, "structure": {"cell": {"a": 17.09, "b": 4.605, "c": 7.965, "beta": 117.7}, "sites": [["Hg", "2a", 0, 0, 0], ["Hg", "2a", 0.25, 0, 0.5845], ["Cd", "2a", 0.4999, 0, 0.4989], ["Cd", "2a", 0.7499, 0, 0.0842], ["Te", "2a", 0.1871, 0, 0.1875], ["Te", "2a", 0.437, 0, 0.77], ["Te", "2a", 0.6866, 0, 0.688], ["Te", "2a", 0.9367, 0, 0.271]], "relaxed_in": "r²SCAN+rVV10", "starting_structure": "a calculated one from the Alexandria database"}, "ground_state": {"method": "r²SCAN+rVV10", "program": "dft", "energy_above_hull_meV_per_atom": 9, "magnetic_order": "none"}, "notes_on_the_results": {"notes": ["No mode is imaginary at the wavevectors that were calculated. Between them the interpolation dips to 5i cm⁻¹ in a few modes, which is probably its own error. Calculated directly at q = (1/4, 1/4, −1/4), where it gave 5i, the lowest mode is 17 cm⁻¹.", "The zone's boundary is listed only where a wave doubles the cell. The softest mode there has 72% of its kinetic energy on Hg and 23% on Te. Hg moves furthest.", "The displacements are unsettled and may be far off, and the sums at 50 to 200 K are less sure than the rest, since they rest on the longest waves, which the interpolation makes too soft.", "The remaining notes are on the crystal's structure and ground state.", "Another structure of this formula, one from the Materials Project in space group R3m, lies 5 meV per atom below the crystal.", "In r²SCAN+rVV10, a gap as narrow as this crystal's is often half the real one, or less."]}, "run_times": {"this_property": ["r²SCAN+rVV10 single point, 156 runs: from 18 s (8 atoms, 192 k-points) to 7.5 min (32 atoms, 60 k-points) on 16 vCPUs, summing to 2.8 h.", "r²SCAN DFPT permittivity and Born charges with their ground state (8 atoms, 135 k-points, 675-point k-mesh for the density and further k-points of its own for the field's response): 2.4 min on 16 vCPUs (AMD EPYC).", "phonopy, phonon spectrum and thermal properties from given force constants (8 atoms): 2 s on 4 vCPUs (AMD EPYC).", "phonopy, phonon density of states from given force constants (8 atoms): 2 s on 4 vCPUs (AMD EPYC).", "phonopy, phonon dispersion from given force constants (8 atoms): 2 s on 4 vCPUs (AMD EPYC).", "Together these used 46 vCPU-hours."]}}